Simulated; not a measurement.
{"formula": "RaNi3V2O8(OH)2", "space_group": "R-3m", "property": "magnetic ordering temperature, exchange couplings and magnons", "method": {"name": "r²SCAN+U (U = 2.4 eV on Ni and 1 eV on V) fit to collinear orders' energies, with a classical Monte Carlo", "program": "The DFT code and UppASD 6.0.2", "known_error": "On oxides and fluorides with a U it was mostly too low, and came within a quarter of the measured ordering temperature for 7 of 9 in our first test but only 1 of 11 in a second, where it gave 0.1 to 2 times the measured one, and it was far too high for a ferromagnetic iodide."}, "notes": ["These values belong to the calculated collinear order, which may well not be the real one, and another order would have others.", "The couplings are from the energies of collinear orders, with the relaxed crystal held. 11 runs were made, in cells of up to 36 atoms. The k-meshes have 24 to 48 points.", "The model leaves out anisotropy, which can hold a collinear order against a small gain.", "The Curie–Weiss temperature is much rougher than an ordering temperature, and can have the wrong sign where couplings compete.", "A coupling's neighbours are the number of such pairs that an atom of its first site has, on average.", "With the same couplings, quantum spins S would have mean-field and Curie–Weiss temperatures (S + 1)/S times as large as these classical ones.", "With a U the couplings and magnons may still be too strong. Classical spins order too low, which can hide that in the temperature.", "The values leave out spin–orbit coupling.", "The remaining notes are on the crystal's structure and ground state.", "Nearly all the compounds of Ra from which the hull is built are copies of like elements' compounds, so a missing competing phase is likelier than usual.", "In our tests on oxides of divalent Mn or Ni, the gap in r²SCAN with a U was mostly too narrow, by up to 1.8 eV.", "r²SCAN+U can choose the wrong magnetic order, or give one to a crystal that really has none."], "caution": "Some of these results are doubtful; see the notes after them.", "values": {"neel_temperature_K": null, "mean_field_temperature_K": null, "curie_weiss_temperature_K": -5.3, "model_keeps_the_order": false, "magnon_bandwidth_meV": null, "mean_spins_with_what_they_induce_μB": {"Ni": 2.0}, "chief_couplings": [{"pair": "Ni–Ni", "distance_Å": 2.94, "neighbours": 4, "spins": "67% opposed", "J_meV": -0.26}, {"pair": "Ni–Ni", "distance_Å": 5.09, "neighbours": 4, "spins": "33% opposed", "J_meV": 0.21}, {"pair": "Ni–Ni", "distance_Å": 5.88, "neighbours": 4, "spins": "67% opposed", "J_meV": -0.44}, {"pair": "Ni–Ni", "distance_Å": 5.88, "neighbours": 2, "spins": "67% opposed", "J_meV": 0.29}, {"pair": "Ni–Ni", "distance_Å": 7.27, "neighbours": 4, "spins": "33% opposed", "J_meV": 0.01}]}, "structure": {"cell": {"a": 5.882, "c": 21.195}, "sites": [["Ra", "3a", 0, 0, 0], ["Ni", "9d", 0.5, 0, 0.5], ["V", "6c", 0, 0, 0.4167], ["O", "6c", 0, 0, 0.2126], ["O", "6c", 0, 0, 0.3381], ["O", "18h", 0.1625, 0.8375, 0.5578], ["H", "6c", 0, 0, 0.2589]], "relaxed_in": "r²SCAN+U (U = 2.4 eV on Ni and 1 eV on V)", "starting_structure": "a guess, made by putting other elements into another crystal's structure, with its cell estimated from like compounds, by learned potentials and a fit to DFT's volumes"}, "ground_state": {"method": "r²SCAN+U", "program": "dft", "energy_above_hull_meV_per_atom": 0, "magnetic_order": "antiferromagnetic"}, "notes_on_the_results": {"notes": ["Some of its fitted couplings may be false, so none of these values can be relied on.", "They are fitted to E = −Σ J e·e over pairs of unit vectors, so a positive J favours parallel spins. There are 5 couplings, out to 7.3 Å, which take in those of longer bonds. The fit misses the energies by 0.00 meV per spin, where those energies span 1.2 meV per spin.", "All of one atom's couplings add up to: Ni +1.02 meV. In such a sum each counts as positive where it favours this order. In the model, parallel spins lie 1.2 meV per spin above this order, with the structure held.", "Cooled in UppASD, the model ends in a spiral or canted state, 0.65 meV per spin below this order. That gain is 55.7% of the cooled state's energy. In that state the Ni–Ni pairs at 5.88 Å that are opposed in this order have a mean cosine of −0.33, and the Ni–Ni pairs at 5.88 Å that are parallel in this order have a mean cosine of −0.33.", "In a classical Monte Carlo (UppASD) the cooled state orders at 3.9 K, against 9.0 K in mean field. Since that state isn't the collinear order that was calculated, neither of its temperatures is given as a value. In one direction its order has next to no stiffness, since its layers or chains are hardly coupled or since couplings cancel, and a lone layer or chain of such spins never quite orders. So the Monte Carlo's figure is only an estimate: the temperature at which the order spreads across the finite sample that was simulated, or across one of its layers. Whether and where the real crystal orders would depend on its anisotropy and on quantum fluctuations, which are left out.", "The fit has strong couplings of opposite signs at about 5.9 Å. They may stand in for a longer bond that it lacks, in which case its ordering temperature and magnons may be far off.", "The remaining notes are on the crystal's structure and ground state.", "The crystal's relaxation began in space group C2/m with 18 atoms in the primitive cell, and ended within 0.03 Å of the higher symmetry of space group R-3m."]}, "run_times": {"this_property": ["r²SCAN+U single point, 10 runs (spin-polarised): from 14 s (18 atoms, 48 k-points) to 58 s (36 atoms, 24 k-points) on 16 vCPUs (Intel Xeon), summing to 7.0 min.", "r²SCAN+U single point (18 atoms, 48 k-points, spin-polarised): 34 s on 4 vCPUs (Intel Xeon).", "UppASD, classical Heisenberg Monte Carlo temperature scan with the model's ground state (6 spins and 54 couplings per cell, supercells of some thousands of spins): 48 s on 16 vCPUs (AMD EPYC).", "Together these used 2.1 vCPU-hours."]}}